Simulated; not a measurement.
{"material": "amorphous Ge₃₂As₂₄Te₄₄", "nominal_atomic_percent": {"As": 24.0, "Ge": 32.0, "Te": 44.0}, "how_its_cells_were_made": "A learned potential (a NEP) cooled 6 melts of about 100 atoms (starting temperature 1200 K) at 0.7 K/ps, under 0.3 GPa, and another, PET-MAD, annealed them. VASP, in r²SCAN+rVV10 without spin, then relaxed each glass's atoms and volume at 0 K. The melts were cooled under a load, which was chosen to bring six trial glasses near their measured densities. So fast a quench leaves more disorder than a real glass has, and the composition may really crystallise or unmix.", "cells": 6, "density": {"method": "The volume that VASP's r²SCAN+rVV10 gave after the learned potential's quench.", "known_error": "It was about 4% under the measured density in 32 chalcogenide glasses and films.", "g_per_cm3": 5.32}, "thermal_conductivity": {"method": "Calculated by the harmonic theory of Allen and Feldman, in r²SCAN+rVV10 without spin, by our plane-wave PAW DFT code. That relaxed each cell's atoms again at its volume, to 0.003 eV/Å, and found its force constants by perturbation theory, at 300 eV and Γ. They were interpolated to 4×4×4 wavevectors, with the long-ranged forces of the Born charges. Those forces are left out in cells 1, 2, 4, 5 and 6, where the filled and empty levels at that k-point, which may be a defect's, lie within 0.5 eV, and the levels there are smeared by 0.05 eV. A mode's diffusivity sums its couplings to the others by the heat flux, and we gave that sum's delta function a Gaussian's standard deviation of 0.35 to 0.36 meV, which is four spacings of the lower half of the modes. The modes have Bose–Einstein statistics, and the structure is frozen at every temperature. Anharmonicity, the long free paths of sound waves, any electrons' heat and a film's interfaces are left out.", "known_error": "It usually reads low, and it failed its check on changes. For about 35 chalcogenide glasses and films at room temperature, it gave a median of about 0.75 of the measured value, and 0.6 to 1.15 for eight in ten. Most bulk selenides read about 0.7, as did Ge₂Sb₂Te₅, the best-measured film, while one laboratory's films and two Te-rich glasses mostly read high. It followed the changes among bulk Ge–Ga–Se glasses, but among like tellurides it did worse than assuming none. Other temperatures are unchecked, and many such glasses soften or crystallise below 600 K.", "numerical_tests": "In tests on about ten chalcogenide cells, another k-point moved the value at 300 K by up to 4%, and the recommended 500 eV by about 1% at most. Leaving out the Born charges' forces lowered it by 2 to 6%. VASP's force constants, with our own sum, gave 7% more in one cell. Twice the atoms moved GeSe₂'s by −1 ± 3%.", "at_300_k_w_per_m_k": 0.15, "its_standard_error_over_the_cells": 0.003, "by_cell_at_300_k_w_per_m_k": {"1": 0.138, "2": 0.159, "3": 0.15, "4": 0.146, "5": 0.158, "6": 0.147}, "thermal_diffusivity_at_300_k_mm2_per_s": 0.114, "by_temperature_w_per_m_k": {"100 K": 0.139, "150 K": 0.145, "200 K": 0.148, "250 K": 0.149, "300 K": 0.15, "400 K": 0.151, "500 K": 0.151, "600 K": 0.151}}, "minimum_thermal_conductivity": {"method": "Cahill and Pohl's formula, for comparison, with the speeds of sound from Voigt's averages of VASP's r²SCAN+rVV10 elastic constants. For those a learned potential proposed how the ions follow a strain.", "known_error": "It reads high. For about 35 chalcogenides, the value at 300 K was a median 1.3 times the measured one, and 1.1 to 2.1 for eight in ten. Such cells' Young's moduli average about 14% under the measured ones, so the speeds are probably a little low.", "longitudinal_and_transverse_speeds_km_per_s": [2.55, 1.41], "at_300_k_w_per_m_k": 0.3, "at_high_temperature_w_per_m_k": 0.31}, "thermodynamics": {"method": "Our harmonic sums over the same r²SCAN+rVV10 modes of our DFT code, at constant volume.", "known_error": "They weren't checked against measurements. They leave out anharmonicity, expansion, the glass transition and the configurational entropy.", "heat_capacity_j_per_g_k": {"100 K": 0.191, "150 K": 0.222, "200 K": 0.235, "250 K": 0.242, "300 K": 0.246, "400 K": 0.251, "500 K": 0.253, "600 K": 0.254}, "vibrational_entropy_at_300_k_j_per_k_and_mole_of_atoms": 43.6, "zero_point_energy_mev_per_atom": 23.2}, "vibrations": {"method": "Our sums over the same harmonic r²SCAN+rVV10 modes and Allen–Feldman diffusivities of our DFT code, with the cells pooled. A participation ratio is 1 where all atoms share a mode's energy equally.", "known_error": "They weren't checked against measurements. In four cells of various glasses, VASP's wavenumbers agreed within about 5 cm⁻¹ (root mean square). So small a cell describes the lowest band poorly, and overstates a localised mode's participation ratio.", "columns": ["per cent of the modes", "their mean diffusivity in mm²/s", "per cent of the conductivity at 300 K", "their mean participation ratio at Γ", "per cent of the infrared intensity at Γ, by the Born charges of cell 3"], "by_wavenumber_per_cm": {"0 to 20": [2.0, 0.565, 10.0, 0.34, 0.5], "20 to 40": [9.0, 0.3, 24.4, 0.41, 3.7], "40 to 60": [13.3, 0.211, 25.3, 0.43, 6.1], "60 to 80": [14.0, 0.155, 19.6, 0.46, 5.6], "80 to 100": [9.9, 0.104, 9.2, 0.41, 5.6], "100 to 120": [5.5, 0.054, 2.6, 0.27, 4.2], "120 to 140": [5.2, 0.037, 1.7, 0.18, 18.2], "140 to 160": [5.9, 0.029, 1.5, 0.18, 12.8], "160 to 180": [5.8, 0.021, 1.1, 0.12, 8.6], "180 to 200": [7.0, 0.02, 1.2, 0.13, 9.2], "200 to 220": [8.2, 0.022, 1.5, 0.14, 11.3], "220 to 240": [7.6, 0.021, 1.3, 0.13, 7.0], "240 to 260": [5.3, 0.013, 0.5, 0.08, 6.6], "260 to 280": [1.4, 0.003, 0.0, 0.05, 0.5], "280 to 300": [0.1, 0.0, 0.0, 0.03, 0.0]}}, "run_times": ["r²SCAN+rVV10 relaxation, perturbation theory and Allen–Feldman sums in our DFT code, 5 runs (100 atoms): 922 to 1,100 s each on 16 vCPUs (AMD EPYC).", "r²SCAN+rVV10 relaxation, perturbation theory with a field and Allen–Feldman sums in our DFT code (100 atoms): 955 s on 16 vCPUs (AMD EPYC)."]}